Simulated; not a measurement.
{"formula": "Rb2Cu2MnCl6", "space_group": "C2/m", "property": "magnetic ordering temperature, exchange couplings and magnons", "method": {"name": "r²SCAN+U+rVV10 (U = 1.7 eV on Mn) fit to collinear orders' energies, with a classical Monte Carlo", "program": "The DFT code and UppASD 6.0.2", "known_error": "On oxides and fluorides with a U it was mostly too low, and came within a quarter of the measured ordering temperature for 7 of 9 in our first test but only 1 of 11 in a second, where it gave 0.1 to 2 times the measured one, and it was far too high for a ferromagnetic iodide."}, "notes": ["The couplings are from the energies of collinear orders, with the relaxed crystal held. 10 runs were made, in cells of up to 22 atoms. The k-meshes have 24 points.", "The Curie–Weiss temperature is much rougher than an ordering temperature, and can have the wrong sign where couplings compete.", "A coupling's neighbours are the number of such pairs that an atom of its first site has, on average.", "With the same couplings, quantum spins S would have mean-field and Curie–Weiss temperatures (S + 1)/S times as large as these classical ones.", "With a U the couplings and magnons may still be too strong. Classical spins order too low, which can hide that in the temperature.", "The remaining notes are on the crystal's structure and ground state.", "r²SCAN binds monovalent Cu in halides too weakly against divalent Cu and the metal, by 0.3 to 0.5 eV for each Cu atom in our tests against measurement. So it makes the real CuCl, CuBr and CuI unstable, and halides with less Cu too stable.", "In our tests on five chlorides and bromides, the gap in r²SCAN with a U was up to 1.5 eV too narrow.", "r²SCAN+U+rVV10 can choose the wrong magnetic order, or give one to a crystal that really has none."], "caution": "Some of these results are doubtful; see the notes after them.", "values": {"neel_temperature_K": null, "mean_field_temperature_K": 12, "curie_weiss_temperature_K": -21, "model_keeps_the_order": true, "magnon_bandwidth_meV": 1.7, "fastest_magnon_speed_km_per_s": 1.3, "mean_spins_with_what_they_induce_μB": {"Mn": 5.0}, "chief_couplings": [{"pair": "Mn–Mn", "distance_Å": 7.17, "neighbours": 2, "spins": "opposed", "J_meV": -0.89}, {"pair": "Mn–Mn", "distance_Å": 7.2, "neighbours": 2, "spins": "opposed", "J_meV": -0.63}, {"pair": "Mn–Mn", "distance_Å": 7.2, "neighbours": 4, "spins": "half opposed", "J_meV": -0.28}, {"pair": "Mn–Mn", "distance_Å": 7.55, "neighbours": 4, "spins": "half opposed", "J_meV": -0.33}]}, "structure": {"cell": {"a": 12.502, "b": 7.17, "c": 7.198, "beta": 121.27}, "sites": [["Rb", "4i", 0.2349, 0, 0.7126], ["Cu", "4i", 0.4397, 0, 0.2884], ["Mn", "2a", 0, 0, 0], ["Cl", "4i", 0.2376, 0, 0.1797], ["Cl", "8j", 0.0334, 0.2398, 0.2807]], "relaxed_in": "r²SCAN+U+rVV10 (U = 1.7 eV on Mn)", "starting_structure": "a calculated one from the Alexandria database"}, "ground_state": {"method": "r²SCAN+U+rVV10", "program": "dft", "energy_above_hull_meV_per_atom": 42, "magnetic_order": "antiferromagnetic"}, "notes_on_the_results": {"notes": ["They are fitted to E = −Σ J e·e over pairs of unit vectors, so a positive J favours parallel spins. There are 4 couplings, out to 7.6 Å, which take in those of longer bonds. The fit misses the energies by 0.06 meV per spin, where those energies span 4.3 meV per spin. So large a misfit could hide weak couplings that matter, so the results are rough.", "All of one atom's couplings add up to: Mn +3.04 meV. In such a sum each counts as positive where it favours this order. In the model, parallel spins lie 4.3 meV per spin above this order, with the structure held.", "This order isn't quite stable in the model, but cooling it in UppASD finds nothing that is lower by a thousandth of its energy.", "In a classical Monte Carlo (UppASD) it orders at 4.6 K, against 12 K in mean field. In one direction the order has next to no stiffness, so the Monte Carlo's figure depends much on the shape of the sample that was simulated, and isn't given as a value.", "The magnons are from linear spin-wave theory without anisotropy. The long waves' speed in the slowest direction couldn't be settled."]}, "run_times": {"this_property": ["r²SCAN+U+rVV10 single point, 10 runs (22 atoms, 24 k-points, spin-polarised): 9 to 24 s each on 16 vCPUs (Intel Xeon), summing to 2.9 min.", "UppASD, classical Heisenberg Monte Carlo temperature scan with the model's ground state and spin waves (2 spins and 12 couplings per cell, supercells of some thousands of spins): 19 s on 16 vCPUs (Intel Xeon).", "Together these used 51 vCPU-minutes."]}}